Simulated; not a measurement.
{"formula": "Na3Ca2TaO6", "space_group": "Fddd", "property": "band gap under pressure", "method": {"name": "r²SCAN, from cells of slightly less and more volume with the shape and atoms relaxed, at 0 K", "program": "dft", "known_error": "In our tests of r²SCAN on nine mostly stiff crystals without moments, the gap's dE/d ln V was on average 1.0 eV from the measured one and its dE/dP 7 meV per GPa, though a soft crystal's error per GPa can be many times that."}, "notes": ["The slopes leave out spin–orbit coupling, which can change them.", "The remaining notes are on the crystal's structure and ground state.", "In a wide-gap oxide of Ti, V, Nb, Ta, Mo or W, the gap in r²SCAN is typically 0 to 15% below the measured edge of absorption, by our tests."], "caution": "Some of these results are doubtful; see the notes after them.", "values": {"gap_slope_with_pressure_meV_per_GPa": 9.5, "gap_slope_with_log_volume_eV": -0.88, "least_direct_gap_slope_with_log_volume_eV": -0.59, "hydrostatic_bulk_modulus_GPa": 92.7}, "structure": {"origin_choice": 2, "cell": {"a": 6.573, "b": 9.459, "c": 19.596}, "sites": [["Na", "8a", 0.125, 0.125, 0.125], ["Na", "16g", 0.125, 0.125, 0.2885], ["Ca", "16g", 0.125, 0.125, 0.4556], ["Ta", "8b", 0.125, 0.125, 0.625], ["O", "16f", 0.125, 0.4125, 0.125], ["O", "32h", 0.0907, 0.3712, 0.8014]], "relaxed_in": "r²SCAN", "starting_structure": "a measured one from the Crystallography Open Database"}, "ground_state": {"method": "r²SCAN", "program": "dft", "energy_above_hull_meV_per_atom": 0, "band_gap_eV": 4.83, "band_gap_with_spin_orbit_eV": 4.81, "magnetic_order": "none"}, "notes_on_the_results": {"notes": ["With 2% less and more volume (steps of 0.02 in ln V), and the shape and atoms relaxed, the pressure changes by +1.94 and −1.77 GPa, which is a bulk modulus of 92.7 GPa. Each 1% of volume changes a by 0.36%, b by 0.37% and c by 0.26%.", "The r²SCAN gap changes by +16 meV when squeezed and by −19 meV when stretched, so dE/d ln V is −0.88 eV and dE/dP is 9.5 meV per GPa.", "The least direct gap changes by +10 meV when squeezed and by −13 meV when stretched, so its dE/d ln V is −0.59 eV and its dE/dP is 6.3 meV per GPa.", "A slope of under 1 eV in the volume is within the method's error, so even its sign is unsure."]}, "run_times": {"this_property": ["r²SCAN relaxation in a fixed cell, 6 runs (24 atoms, 135 k-points): from 14 s (2 steps) to 22 s (5 steps) on 16 vCPUs (AMD EPYC), summing to 1.8 min.", "r²SCAN single point with band energies, 3 runs (24 atoms, 32 k-points, bands at 43 k-points): 8 to 10 s each on 16 vCPUs (AMD EPYC), summing to 28 s.", "Together these used 36 vCPU-minutes."]}}